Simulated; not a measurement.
{"series": "A free film of monoclinic (P2₁/c) ZrO2 with (-111) faces, at its crystal's own lattice, with 4 × (H2O taken up) on each face of the cell", "what_changes": "the thickness", "about": "These values are gathered from the members' own records, and the series may have further members that aren't given here. A pair of members is compared in the methods that have both. The methods disagree on it if two put it in opposite orders, each by more than any stated margin, and it's otherwise too close to tell if one is within that margin. Signs are counted likewise. A percentage is null where the mean size is within the margin. Agreement between methods doesn't show that they're right.", "quantities": [{"quantity": "the mean surface energy of its two faces, against free H2O at 0 K, in J/m²", "methods_and_checks": ["Single points, in VASP unless another code is named, on r²SCAN+rVV10 structures that the learned potential PET-MAD searched, at 0 K with static nuclei. One-shot HSE06 is HSE06's energy and levels on r²SCAN+rVV10's orbitals, without self-consistency. r²SCAN+rVV10's adsorption energies of water, with no vibrations, against 10 heats measured on oxides' powders: 39% off on average (our mark is 25%), and 10 are too large in size; the changes between them are 59% off (mark 50%), and 26 of 33 go the right way. This missed our marks. r²SCAN+rVV10's adsorption energies of water and ammonia, with no vibrations, against 6 from thermal desorption off single faces of TiO2 and MgO: 24% off on average (our mark is 25%), and 5 are too large in size; the changes between them are 40% off (mark 50%), and 6 of 6 go the right way. This met our marks. r²SCAN+rVV10's surface energies with water, against 7 measured on powders: 62% off on average (our mark is 25%), and 0 are too large in size; the changes between them are 92% off (mark 50%), and 13 of 17 go the right way. This missed our marks. A search with twice the effort, from another seed, found a lower form, by over 0.02 J/m², in 3 of 34 films with an ending or moved ions that keep their phase. The largest gain was 0.09 J/m², or 8% of their mean surface energy. The records give the forms so found, but a film with no such start may have missed as much."], "members": [{"member": "2 layers", "note": "Some of its molecules are on no cation, and its levels depend on how those are turned, so they aren't compared.", "r²SCAN+rVV10": -0.397, "r²SCAN": -0.413, "PBEsol": -0.492, "LDA": -0.797, "one-shot HSE06": -0.291, "HSE06": -0.299}, {"member": "3 layers", "note": "Some of its molecules are on no cation, and its levels depend on how those are turned, so they aren't compared.", "r²SCAN+rVV10": -0.396, "r²SCAN": -0.417, "PBEsol": -0.498, "LDA": -0.807, "one-shot HSE06": -0.293, "HSE06": -0.302}, {"member": "5 layers", "note": "Some of its molecules are on no cation, and its levels depend on how those are turned, so they aren't compared.", "r²SCAN+rVV10": -0.393, "r²SCAN": -0.417, "PBEsol": -0.496, "LDA": -0.803, "one-shot HSE06": -0.297}, {"member": "8 layers", "note": "Some of its molecules are on no cation, and its levels depend on how those are turned, so they aren't compared.", "r²SCAN+rVV10": -0.396, "r²SCAN": -0.422, "PBEsol": -0.502, "LDA": -0.809, "one-shot HSE06": -0.301}], "agreement": {"margin": 0.02, "all methods": {"on_each_member's_sign": {"agree": 4, "disagree": 0}, "on_each_pair's_order": {"agree": 0, "disagree": 0, "too_close_to_tell": 6}}, "r²SCAN against r²SCAN+rVV10": {"on_each_member's_sign": {"agree": 4, "disagree": 0}, "on_each_pair's_order": {"agree": 0, "disagree": 0, "too_close_to_tell": 6}, "mean_difference": -0.0217, "mean_absolute_difference_as_percent_of_the_mean_size": 5.5, "mean_absolute_difference_in_changes_between_members_as_percent_of_their_mean_size": null}, "PBEsol against r²SCAN+rVV10": {"on_each_member's_sign": {"agree": 4, "disagree": 0}, "on_each_pair's_order": {"agree": 0, "disagree": 0, "too_close_to_tell": 6}, "mean_difference": -0.101, "mean_absolute_difference_as_percent_of_the_mean_size": 25.7, "mean_absolute_difference_in_changes_between_members_as_percent_of_their_mean_size": null}, "LDA against r²SCAN+rVV10": {"on_each_member's_sign": {"agree": 4, "disagree": 0}, "on_each_pair's_order": {"agree": 0, "disagree": 0, "too_close_to_tell": 6}, "mean_difference": -0.409, "mean_absolute_difference_as_percent_of_the_mean_size": 103.3, "mean_absolute_difference_in_changes_between_members_as_percent_of_their_mean_size": null}, "one-shot HSE06 against r²SCAN+rVV10": {"on_each_member's_sign": {"agree": 4, "disagree": 0}, "on_each_pair's_order": {"agree": 0, "disagree": 0, "too_close_to_tell": 6}, "mean_difference": 0.1, "mean_absolute_difference_as_percent_of_the_mean_size": 25.3, "mean_absolute_difference_in_changes_between_members_as_percent_of_their_mean_size": null}, "HSE06 against r²SCAN+rVV10": {"on_each_member's_sign": {"agree": 2, "disagree": 0}, "on_each_pair's_order": {"agree": 0, "disagree": 0, "too_close_to_tell": 1}, "mean_difference": 0.096, "mean_absolute_difference_as_percent_of_the_mean_size": 24.2, "mean_absolute_difference_in_changes_between_members_as_percent_of_their_mean_size": null}}}, {"quantity": "the film's energy over the compound's usual crystal, against free H2O at 0 K, in meV per cation", "methods_and_checks": ["Single points, in VASP unless another code is named, on r²SCAN+rVV10 structures that the learned potential PET-MAD searched, at 0 K with static nuclei. One-shot HSE06 is HSE06's energy and levels on r²SCAN+rVV10's orbitals, without self-consistency. r²SCAN+rVV10's adsorption energies of water, with no vibrations, against 10 heats measured on oxides' powders: 39% off on average (our mark is 25%), and 10 are too large in size; the changes between them are 59% off (mark 50%), and 26 of 33 go the right way. This missed our marks. r²SCAN+rVV10's adsorption energies of water and ammonia, with no vibrations, against 6 from thermal desorption off single faces of TiO2 and MgO: 24% off on average (our mark is 25%), and 5 are too large in size; the changes between them are 40% off (mark 50%), and 6 of 6 go the right way. This met our marks. r²SCAN+rVV10's surface energies with water, against 7 measured on powders: 62% off on average (our mark is 25%), and 0 are too large in size; the changes between them are 92% off (mark 50%), and 13 of 17 go the right way. This missed our marks. A search with twice the effort, from another seed, found a lower form, by over 0.02 J/m², in 3 of 34 films with an ending or moved ions that keep their phase. The largest gain was 0.09 J/m², or 8% of their mean surface energy. The records give the forms so found, but a film with no such start may have missed as much."], "members": [{"member": "2 layers", "note": "Some of its molecules are on no cation, and its levels depend on how those are turned, so they aren't compared.", "r²SCAN+rVV10": -275.2, "r²SCAN": -286.3, "PBEsol": -340.5, "LDA": -551.8, "one-shot HSE06": -201.7, "HSE06": -207.4}, {"member": "3 layers", "note": "Some of its molecules are on no cation, and its levels depend on how those are turned, so they aren't compared.", "r²SCAN+rVV10": -182.9, "r²SCAN": -192.4, "PBEsol": -229.8, "LDA": -372.6, "one-shot HSE06": -135.4, "HSE06": -139.2}, {"member": "5 layers", "note": "Some of its molecules are on no cation, and its levels depend on how those are turned, so they aren't compared.", "r²SCAN+rVV10": -108.8, "r²SCAN": -115.6, "PBEsol": -137.5, "LDA": -222.3, "one-shot HSE06": -82.4}, {"member": "8 layers", "note": "Some of its molecules are on no cation, and its levels depend on how those are turned, so they aren't compared.", "r²SCAN+rVV10": -68.5, "r²SCAN": -73.1, "PBEsol": -86.9, "LDA": -140.0, "one-shot HSE06": -52.0}], "agreement": {"margin": 3.0, "all methods": {"on_each_member's_sign": {"agree": 4, "disagree": 0}, "on_each_pair's_order": {"agree": 6, "disagree": 0}}, "r²SCAN against r²SCAN+rVV10": {"on_each_member's_sign": {"agree": 4, "disagree": 0}, "on_each_pair's_order": {"agree": 6, "disagree": 0}, "mean_difference": -8.0, "mean_absolute_difference_as_percent_of_the_mean_size": 5.0, "mean_absolute_difference_in_changes_between_members_as_percent_of_their_mean_size": 3.2}, "PBEsol against r²SCAN+rVV10": {"on_each_member's_sign": {"agree": 4, "disagree": 0}, "on_each_pair's_order": {"agree": 6, "disagree": 0}, "mean_difference": -39.8, "mean_absolute_difference_as_percent_of_the_mean_size": 25.1, "mean_absolute_difference_in_changes_between_members_as_percent_of_their_mean_size": 22.9}, "LDA against r²SCAN+rVV10": {"on_each_member's_sign": {"agree": 4, "disagree": 0}, "on_each_pair's_order": {"agree": 6, "disagree": 0}, "mean_difference": -163.0, "mean_absolute_difference_as_percent_of_the_mean_size": 102.5, "mean_absolute_difference_in_changes_between_members_as_percent_of_their_mean_size": 99.6}, "one-shot HSE06 against r²SCAN+rVV10": {"on_each_member's_sign": {"agree": 4, "disagree": 0}, "on_each_pair's_order": {"agree": 6, "disagree": 0}, "mean_difference": 41.0, "mean_absolute_difference_as_percent_of_the_mean_size": 25.8, "mean_absolute_difference_in_changes_between_members_as_percent_of_their_mean_size": 27.7}, "HSE06 against r²SCAN+rVV10": {"on_each_member's_sign": {"agree": 2, "disagree": 0}, "on_each_pair's_order": {"agree": 1, "disagree": 0}, "mean_difference": 55.8, "mean_absolute_difference_as_percent_of_the_mean_size": 24.3, "mean_absolute_difference_in_changes_between_members_as_percent_of_their_mean_size": 26.1}}}, {"quantity": "the energy of the change from the bare film, against free H2O at 0 K, in eV for each (H2O taken up)", "methods_and_checks": ["Single points, in VASP unless another code is named, on r²SCAN+rVV10 structures that the learned potential PET-MAD searched, at 0 K with static nuclei. One-shot HSE06 is HSE06's energy and levels on r²SCAN+rVV10's orbitals, without self-consistency. r²SCAN+rVV10's adsorption energies of water, with no vibrations, against 10 heats measured on oxides' powders: 39% off on average (our mark is 25%), and 10 are too large in size; the changes between them are 59% off (mark 50%), and 26 of 33 go the right way. This missed our marks. r²SCAN+rVV10's adsorption energies of water and ammonia, with no vibrations, against 6 from thermal desorption off single faces of TiO2 and MgO: 24% off on average (our mark is 25%), and 5 are too large in size; the changes between them are 40% off (mark 50%), and 6 of 6 go the right way. This met our marks. r²SCAN+rVV10's surface energies with water, against 7 measured on powders: 62% off on average (our mark is 25%), and 0 are too large in size; the changes between them are 92% off (mark 50%), and 13 of 17 go the right way. This missed our marks. A search with twice the effort, from another seed, found a lower form, by over 0.02 J/m², in 3 of 34 films with an ending or moved ions that keep their phase. The largest gain was 0.09 J/m², or 8% of their mean surface energy. The records give the forms so found, but a film with no such start may have missed as much."], "members": [{"member": "2 layers", "note": "Some of its molecules are on no cation, and its levels depend on how those are turned, so they aren't compared.", "r²SCAN+rVV10": -1.19, "r²SCAN": -1.056, "PBEsol": -1.072, "LDA": -1.429, "one-shot HSE06": -0.906, "HSE06": -0.911}, {"member": "3 layers", "note": "Some of its molecules are on no cation, and its levels depend on how those are turned, so they aren't compared.", "r²SCAN+rVV10": -1.216, "r²SCAN": -1.08, "PBEsol": -1.095, "LDA": -1.456, "one-shot HSE06": -0.928, "HSE06": -0.933}, {"member": "5 layers", "note": "Some of its molecules are on no cation, and its levels depend on how those are turned, so they aren't compared.", "r²SCAN+rVV10": -1.216, "r²SCAN": -1.078, "PBEsol": -1.093, "LDA": -1.452, "one-shot HSE06": -0.929}, {"member": "8 layers", "note": "Some of its molecules are on no cation, and its levels depend on how those are turned, so they aren't compared.", "r²SCAN+rVV10": -1.217, "r²SCAN": -1.08, "PBEsol": -1.095, "LDA": -1.455, "one-shot HSE06": -0.929}], "agreement": {"margin": 0.03, "all methods": {"on_each_member's_sign": {"agree": 4, "disagree": 0}, "on_each_pair's_order": {"agree": 0, "disagree": 0, "too_close_to_tell": 6}}, "r²SCAN against r²SCAN+rVV10": {"on_each_member's_sign": {"agree": 4, "disagree": 0}, "on_each_pair's_order": {"agree": 0, "disagree": 0, "too_close_to_tell": 6}, "mean_difference": 0.136, "mean_absolute_difference_as_percent_of_the_mean_size": 11.3, "mean_absolute_difference_in_changes_between_members_as_percent_of_their_mean_size": null}, "PBEsol against r²SCAN+rVV10": {"on_each_member's_sign": {"agree": 4, "disagree": 0}, "on_each_pair's_order": {"agree": 0, "disagree": 0, "too_close_to_tell": 6}, "mean_difference": 0.121, "mean_absolute_difference_as_percent_of_the_mean_size": 10.0, "mean_absolute_difference_in_changes_between_members_as_percent_of_their_mean_size": null}, "LDA against r²SCAN+rVV10": {"on_each_member's_sign": {"agree": 4, "disagree": 0}, "on_each_pair's_order": {"agree": 0, "disagree": 0, "too_close_to_tell": 6}, "mean_difference": -0.238, "mean_absolute_difference_as_percent_of_the_mean_size": 19.7, "mean_absolute_difference_in_changes_between_members_as_percent_of_their_mean_size": null}, "one-shot HSE06 against r²SCAN+rVV10": {"on_each_member's_sign": {"agree": 4, "disagree": 0}, "on_each_pair's_order": {"agree": 0, "disagree": 0, "too_close_to_tell": 6}, "mean_difference": 0.287, "mean_absolute_difference_as_percent_of_the_mean_size": 23.7, "mean_absolute_difference_in_changes_between_members_as_percent_of_their_mean_size": null}, "HSE06 against r²SCAN+rVV10": {"on_each_member's_sign": {"agree": 2, "disagree": 0}, "on_each_pair's_order": {"agree": 0, "disagree": 0, "too_close_to_tell": 1}, "mean_difference": 0.281, "mean_absolute_difference_as_percent_of_the_mean_size": 23.4, "mean_absolute_difference_in_changes_between_members_as_percent_of_their_mean_size": null}}}, {"quantity": "the mean surface stress, in N/m", "methods_and_checks": ["Single points, in VASP unless another code is named, on r²SCAN+rVV10 structures that the learned potential PET-MAD searched, at 0 K with static nuclei. One-shot HSE06 is HSE06's energy and levels on r²SCAN+rVV10's orbitals, without self-consistency. It hasn't been checked against measurements. A search with twice the effort, from another seed, found a lower form, by over 0.02 J/m², in 3 of 34 films with an ending or moved ions that keep their phase. The largest gain was 0.09 J/m², or 8% of their mean surface energy. The records give the forms so found, but a film with no such start may have missed as much."], "members": [{"member": "2 layers", "note": "Some of its molecules are on no cation, and its levels depend on how those are turned, so they aren't compared.", "r²SCAN+rVV10": 1.43}, {"member": "3 layers", "note": "Some of its molecules are on no cation, and its levels depend on how those are turned, so they aren't compared.", "r²SCAN+rVV10": 1.43}, {"member": "5 layers", "note": "Some of its molecules are on no cation, and its levels depend on how those are turned, so they aren't compared.", "r²SCAN+rVV10": 1.31}, {"member": "8 layers", "note": "Some of its molecules are on no cation, and its levels depend on how those are turned, so they aren't compared.", "r²SCAN+rVV10": 1.44}]}]}